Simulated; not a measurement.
{"formula": "Ba2CuHgO4", "space_group": "P4/mmm", "property": "a calculation that gave no result", "of": {"calculation": "a search for hops in a learned potential", "settings": {"ion": "O", "by": "interstitial"}}, "method": {"name": "a search for hops in a learned potential, for the crystal as relaxed in r²SCAN", "program": "UPET 0.3.1, and the DFT code"}, "notes": ["The remaining notes are on the crystal's structure and ground state.", "r²SCAN can choose the wrong magnetic order, or give one to a crystal that really has none."], "caution": "The crystal's structure or ground state is in some doubt; see the notes after the results.", "structure": {"cell": {"a": 3.888, "c": 9.632}, "sites": [["Ba", "2g", 0, 0, 0.196], ["Cu", "1c", 0.5, 0.5, 0], ["Hg", "1d", 0.5, 0.5, 0.5], ["O", "2f", 0, 0.5, 0], ["O", "2h", 0.5, 0.5, 0.2948]], "relaxed_in": "r²SCAN", "starting_structure": "a calculated one from the Materials Project"}, "ground_state": {"method": "r²SCAN", "program": "dft", "energy_above_hull_meV_per_atom": 0, "magnetic_order": "antiferromagnetic"}, "notes_on_the_results": {"notes": ["No barrier is given for interstitial O in all three directions, since the search in the learned potential failed to reach the saddle of a hop that may decide the barrier. So DFT had no sound path to calculate. The search ran in the learned potential PET-OMat, in a supercell of 128 atoms that repeats every 11.0 Å, with the crystal's lattice held. The interstitial and its saddles were then relaxed again in a cell of 256 atoms (15.6 Å), whose energies are given. The potential has no notion of charge. The interstitial can rest in several forms. Form A is at (0.00, 0.00, 0.50), with 4 Hg at 2.64 Å and 2 Ba at 2.66 Å. Form B, which is 1.95 eV higher, is at (0.24, 0.50, 0.36), with 1 Hg at 2.02 Å and 1 O at 1.49 Å. Form C, which is 2.07 eV higher, is a pair of O atoms 1.47 Å apart that share one O2 site. Form D, which is 2.34 eV higher, is at (0.09, 0.50, 0.07), with 1 Cu at 1.85 Å and 1 O at 1.44 Å. Energies are counted from the interstitial's lowest form. The interstitial's lowest hops are one from form A to form A, of 3.89 Å along a, with its saddle at 1.03 eV; one from form B to form B, in which 2 atoms move together, by 4.04 and 1.19 Å, at 2.08 eV; one from form B to form B, in which 2 atoms move together, by 3.50 and 1.19 Å, at 2.08 eV; one from form A to form C, in which 2 atoms move together, by 2.75 and 0.78 Å, at 2.09 eV; one from form B to form C, in which 2 atoms move together, by 0.88 and 0.78 Å, at 2.10 eV. Of 40 candidate hops, 13 were followed to a saddle. The search dropped 12 of the 40 beforehand, for lying over about 5 eV halfway or for sliding to another resting place. As the potential relaxes them, without DFT, the hops that it followed to a saddle cross the crystal in all three directions at 3.12 eV, which is at best an upper limit. That figure doesn't count as a value. As the potential relaxes it, a form of the interstitial has equivalent places 0.7 Å apart, which the search counts as one. No saddle was sought for the step between them, so if the path needs that step, the barrier may be higher. Halfway along, and roughly relaxed by the potential in the smaller cell, 2 hops whose saddles weren't reached lie at 2.30 eV and 2.58 eV. The search broke down there, so that is no result. One of their bands had its highest image at 2.30 eV when given up, which is no result either. Every barrier, place, length and energy here, but the perfect crystal's, comes from structures that the learned potential relaxed and DFT didn't. Fixed settings of the search for hops, unless a run says otherwise: BFGS relaxes the defect's forms to 0.015 eV/Å or for 150 steps, whichever comes first. Each hop is first relaxed halfway along, in up to 5 of the roomiest ways past the atoms in between. Only hops that may bear on a barrier, and a few more, get a band, by one of those ways. Another way gets one only if its middle lies below that band's top, so a lower way can be missed. A band starts with 5 to 9 images between its ends, and has springs of 1 eV/Å² and the improved tangent. FIRE moves it to 0.3 eV/Å or for 25 steps, and then, with its top image climbing and looser limits for the others, to 0.04 eV/Å or for 80 steps. A band that passes a resting place is split there. A top image that hasn't settled is then moved on its own, by BFGS. A hop is given up if its ends relax to other places, if over 0.12 eV/Å is left on its top image, or if an atom jumps over 2.2 Å between images. In a larger cell BFGS relaxes each form and saddle to 0.01 eV/Å or for 110 steps, with a saddle kept from moving along its unstable mode, or along its band if none is found. It counts as lost there if its fastest atom's distance to one of its 4 nearest neighbours changes by over 0.3 Å. Any band still running 120 minutes into the search is stopped, and so is any relaxation at 180 minutes. Fixed settings of the denser bands in PET-OMat: up to 12 hops that still have no saddle, and may decide the easiest path or the barrier that was asked for, get such bands from two starts, and keep the lower. Those have 7 to 35 images between their ends, whatever number the run has set, and springs of 5 eV/Å². FIRE moves them whole for up to 250 steps, and only then do their top images climb, by BFGS. They are given up 220 minutes into the search, and in this potential the search's other two limits on time are 180 minutes longer than usual. In the supercell the potential has 1.01 eV for the saddle that limits its own easiest path, and on the same structures, with no atom moved, a second potential, MACE-MPA-0, has 0.84 eV.", "The remaining notes are on the crystal's structure and ground state.", "Without a U, the gap in r²SCAN of a compound with moments on an open d shell can be several times too narrow."]}, "run_times": {"this_calculation": ["The learned potential PET-OMat, relaxations and nudged elastic bands for an interstitial's hops, then single points of the smaller cell in MACE-MPA-0 (129 atoms, at least 13 paths, minima and saddles relaxed again with 257 atoms): 4.6 h on 16 vCPUs (Intel Xeon)."]}}